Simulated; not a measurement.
{"material": "amorphous Ga₀.₇Nb₀.₃O₁.₈ on monolayer MoS₂", "family": "amorphous insulators on monolayer channels", "design": {"channel": "MoS2", "host": "Ga", "guest": "Nb", "share": 0.3, "nitrogen": 0}, "what": "one cell of amorphous Ga₀.₇Nb₀.₃O₁.₈", "formula": "Ga28Nb12O72", "method": "Quenched from the melt with the learned potential PET-MAD, which also gave the vibrations, and relaxed with its cell in r²SCAN (our DFT code). The gap with vibrations is from one snapshot, so its difference from the gap at rest is noisy. A gap is at Γ. It passes over one filled level for every 20 anions, and up to as many empty ones that are spread over fewer than ten atoms. The optical permittivity is from r²SCAN in VASP.", "check_against_measurements": {"summary": "This method failed its check, against 20 barriers for holes by photoemission on MoS₂ and WS₂ of one or more layers. A change of insulator was 1.31 eV off (root mean square), where 0.5 was allowed and predicting no change gives 1.28. The values were 1.0 eV off, and the worst, one each of TiO₂ and ZnO, 2.5 eV. Three changes of channel on silica were 0.95 eV off, against 0.57. Six conduction edges by internal photoemission were from 0.4 eV too low to 1.4 eV too high. These figures are from before hydrogen was tethered to the anions in the melt. The channel's gap, which the barrier for electrons subtracts, is unchecked, as are the density, the permittivity and the bonds.", "properties": {}}, "caveats": ["By our own rule, a cell is partly crystallised if its cations' strongest Bragg peak is over half a perfect crystal's. Glassy ones have 0.15 to 0.4 of it, and some lie between.", "The hybrid's gaps of these glasses can miss those of real films by about 2 eV either way. Silica's is 9.9 eV against a measured 8.9 (Afanas'ev and Stesmans, 2000)."], "quench_ps": 15.3, "partly_crystallised": false, "density_g_cm3": 4.47, "optical_permittivity_zz": 3.515, "gap_ev": {"r2scan": 3.628, "hse06": 4.755, "dielectric_dependent_pbe0": 5.851, "dielectric_dependent_pbe0_with_vibrations": 5.756}, "cations": {"Ga": {"anions_around": 4.357, "median_bond_angstrom": 1.872}, "Nb": {"anions_around": 5.667, "median_bond_angstrom": 1.978}}, "largest_force_left_ev_angstrom": 0.044, "structure_from_learned_potential": {"lattice_angstrom": [[11.622, 0.0, 0.0], [0.0, 11.622, 0.0], [0.0, 0.0, 11.622]], "sites_fractional": [["Ga", 0.0306, 0.9147, 0.9389], ["O", 0.6454, 0.5037, 0.7039], ["Nb", 0.0802, 0.9992, 0.2096], ["O", 0.5662, 0.2788, 0.8284], ["Nb", 0.4068, 0.4187, 0.33], ["Ga", 0.3648, 0.5147, 0.615], ["Ga", 0.5572, 0.1702, 0.0069], ["O", 0.901, 0.2988, 0.9936], ["O", 0.5422, 0.4584, 0.2581], ["O", 0.1177, 0.601, 0.3669], ["O", 0.3188, 0.5089, 0.2295], ["Ga", 0.3407, 0.8583, 0.1349], ["Nb", 0.5373, 0.1274, 0.7276], ["O", 0.0577, 0.3807, 0.2702], ["O", 0.2722, 0.8261, 0.3753], ["O", 0.873, 0.581, 0.8869], ["O", 0.8846, 0.7551, 0.7199], ["Nb", 0.0183, 0.3173, 0.1356], ["O", 0.3515, 0.2716, 0.2223], ["Ga", 0.4294, 0.3726, 0.8766], ["O", 0.0629, 0.8355, 0.2747], ["O", 0.1523, 0.2628, 0.6572], ["Ga", 0.1767, 0.723, 0.3015], ["Ga", 0.208, 0.8937, 0.6437], ["O", 0.5309, 0.0533, 0.8807], ["O", 0.5376, 0.9766, 0.6647], ["O", 0.3892, 0.8901, 0.99], ["O", 0.1141, 0.1551, 0.2418], ["O", 0.3914, 0.1626, 0.6792], ["O", 0.8209, 0.3642, 0.7879], ["Ga", 0.9525, 0.8177, 0.5922], ["Nb", 0.928, 0.4303, 0.8875], ["O", 0.5427, 0.0132, 0.3645], ["O", 0.4816, 0.6436, 0.094], ["O", 0.4272, 0.4874, 0.4744], ["Ga", 0.7773, 0.0301, 0.8611], ["Ga", 0.1444, 0.4723, 0.4446], ["O", 0.852, 0.4229, 0.2247], ["Nb", 0.5681, 0.6128, 0.7905], ["O", 0.2242, 0.9595, 0.1632], ["O", 0.7301, 0.8486, 0.287], ["O", 0.9218, 0.7994, 0.9661], ["Ga", 0.0025, 0.0594, 0.7104], ["Ga", 0.0341, 0.2479, 0.5361], ["O", 0.4506, 0.8754, 0.2437], ["O", 0.3076, 0.9856, 0.5454], ["Ga", 0.2222, 0.2051, 0.3476], ["Ga", 0.6423, 0.2538, 0.4572], ["Ga", 0.8814, 0.5569, 0.1408], ["Nb", 0.8921, 0.8133, 0.3129], ["O", 0.7167, 0.1163, 0.9791], ["Ga", 0.3011, 0.2984, 0.0763], ["O", 0.9315, 0.1866, 0.6455], ["O", 0.9916, 0.4796, 0.0555], ["Nb", 0.8212, 0.743, 0.861], ["Ga", 0.7884, 0.2138, 0.0772], ["Ga", 0.8995, 0.3697, 0.3722], ["O", 0.6569, 0.2953, 0.1086], ["Ga", 0.8411, 0.1169, 0.3244], ["O", 0.506, 0.2608, 0.3777], ["O", 0.1502, 0.1476, 0.479], ["O", 0.717, 0.8846, 0.8719], ["O", 0.7221, 0.0723, 0.2226], ["O", 0.0081, 0.9972, 0.0713], ["O", 0.6349, 0.7427, 0.6767], ["O", 0.9307, 0.2179, 0.4091], ["O", 0.0689, 0.4301, 0.8173], ["O", 0.2067, 0.5073, 0.5949], ["O", 0.4394, 0.6352, 0.6814], ["O", 0.3218, 0.4397, 0.0057], ["O", 0.1038, 0.8028, 0.5823], ["O", 0.9288, 0.9841, 0.3117], ["O", 0.5071, 0.5097, 0.8933], ["O", 0.6179, 0.2557, 0.6157], ["Ga", 0.5504, 0.8936, 0.936], ["O", 0.7212, 0.0974, 0.7288], ["O", 0.2574, 0.7191, 0.1602], ["Nb", 0.3843, 0.929, 0.4069], ["Nb", 0.3366, 0.5914, 0.0725], ["O", 0.4146, 0.2453, 0.9775], ["O", 0.5157, 0.0823, 0.1376], ["O", 0.9383, 0.0188, 0.8494], ["O", 0.2508, 0.3532, 0.4049], ["O", 0.6743, 0.6695, 0.9157], ["O", 0.0046, 0.4052, 0.4941], ["O", 0.9041, 0.6896, 0.215], ["O", 0.8882, 0.7619, 0.4591], ["O", 0.2914, 0.6629, 0.9381], ["O", 0.6179, 0.8458, 0.0809], ["O", 0.7322, 0.3598, 0.3821], ["Ga", 0.686, 0.4136, 0.2183], ["Ga", 0.8062, 0.0955, 0.5939], ["O", 0.3312, 0.8354, 0.7205], ["O", 0.1548, 0.0346, 0.7021], ["O", 0.7207, 0.5657, 0.128], ["O", 0.4958, 0.7792, 0.8379], ["Ga", 0.2463, 0.1343, 0.6101], ["O", 0.902, 0.1975, 0.1845], ["Ga", 0.6755, 0.3523, 0.7332], ["Ga", 0.4601, 0.1509, 0.2717], ["Nb", 0.4975, 0.817, 0.6569], ["Ga", 0.304, 0.8098, 0.8775], ["O", 0.3331, 0.0836, 0.3427], ["O", 0.7343, 0.1178, 0.4576], ["O", 0.1563, 0.8675, 0.8708], ["O", 0.4736, 0.8195, 0.4976], ["Ga", 0.6315, 0.6822, 0.0732], ["O", 0.3431, 0.4094, 0.7453], ["O", 0.9088, 0.9709, 0.6081], ["Nb", 0.6152, 0.9513, 0.23], ["Ga", 0.184, 0.4021, 0.7155], ["O", 0.1481, 0.2771, 0.0515]]}, "structure_after_r2scan": {"lattice_angstrom": [[11.577, 0.169, 0.061], [0.169, 11.571, 0.067], [0.061, 0.067, 11.704]], "sites_fractional": [["Ga", 0.0273, 0.9106, 0.9402], ["O", 0.6453, 0.499, 0.7078], ["Nb", 0.0769, 0.0008, 0.2086], ["O", 0.5627, 0.274, 0.8296], ["Nb", 0.4061, 0.4224, 0.3315], ["Ga", 0.3616, 0.5165, 0.6171], ["Ga", 0.5511, 0.1623, 0.9964], ["O", 0.8989, 0.2954, 0.0006], ["O", 0.5423, 0.4666, 0.2645], ["O", 0.1203, 0.6053, 0.3713], ["O", 0.318, 0.5134, 0.2302], ["Ga", 0.3433, 0.8606, 0.1335], ["Nb", 0.536, 0.1266, 0.7217], ["O", 0.0654, 0.3812, 0.2659], ["O", 0.2786, 0.8235, 0.3744], ["O", 0.8703, 0.5767, 0.8824], ["O", 0.8871, 0.756, 0.7186], ["Nb", 0.0188, 0.311, 0.1408], ["O", 0.35, 0.2755, 0.2222], ["Ga", 0.4246, 0.3729, 0.8786], ["O", 0.067, 0.8363, 0.275], ["O", 0.1519, 0.2644, 0.6515], ["Ga", 0.1836, 0.7225, 0.3015], ["Ga", 0.2102, 0.894, 0.6372], ["O", 0.5296, 0.051, 0.8759], ["O", 0.5401, 0.9759, 0.662], ["O", 0.39, 0.8925, 0.9886], ["O", 0.1127, 0.1569, 0.2407], ["O", 0.3898, 0.1622, 0.6729], ["O", 0.8194, 0.3576, 0.7948], ["Ga", 0.9554, 0.8171, 0.5908], ["Nb", 0.9264, 0.4232, 0.8917], ["O", 0.5451, 0.0107, 0.3609], ["O", 0.4842, 0.644, 0.0932], ["O", 0.4209, 0.4904, 0.4749], ["Ga", 0.7746, 0.031, 0.8611], ["Ga", 0.1439, 0.4732, 0.4467], ["O", 0.8551, 0.4243, 0.2321], ["Nb", 0.5662, 0.609, 0.7936], ["O", 0.2231, 0.9612, 0.1642], ["O", 0.7354, 0.8476, 0.2816], ["O", 0.921, 0.7941, 0.9616], ["Ga", 0.0017, 0.0579, 0.7112], ["Ga", 0.0325, 0.2482, 0.5348], ["O", 0.4538, 0.8765, 0.2405], ["O", 0.3082, 0.9853, 0.54], ["Ga", 0.2214, 0.2086, 0.3435], ["Ga", 0.6389, 0.2592, 0.4587], ["Ga", 0.8859, 0.5564, 0.1446], ["Nb", 0.8974, 0.8116, 0.3139], ["O", 0.7143, 0.1204, 0.979], ["Ga", 0.297, 0.2992, 0.0773], ["O", 0.9304, 0.187, 0.6443], ["O", 0.989, 0.4755, 0.0541], ["Nb", 0.8213, 0.7389, 0.8577], ["Ga", 0.7839, 0.2118, 0.0835], ["Ga", 0.8927, 0.3732, 0.3792], ["O", 0.6596, 0.3038, 0.1195], ["Ga", 0.8394, 0.1179, 0.3266], ["O", 0.5055, 0.262, 0.3755], ["O", 0.1495, 0.1487, 0.4744], ["O", 0.7154, 0.8854, 0.8701], ["O", 0.7218, 0.0743, 0.2226], ["O", 0.0035, 0.9915, 0.0729], ["O", 0.6364, 0.7375, 0.6799], ["O", 0.9263, 0.2195, 0.4117], ["O", 0.0677, 0.4204, 0.8207], ["O", 0.2027, 0.5077, 0.5966], ["O", 0.4393, 0.6335, 0.6827], ["O", 0.3189, 0.441, 0.008], ["O", 0.1079, 0.8011, 0.5818], ["O", 0.9287, 0.9831, 0.3159], ["O", 0.5051, 0.5064, 0.8964], ["O", 0.6131, 0.2584, 0.6167], ["Ga", 0.5513, 0.8914, 0.9321], ["O", 0.7207, 0.099, 0.7274], ["O", 0.2604, 0.7225, 0.1588], ["Nb", 0.3879, 0.9279, 0.4029], ["Nb", 0.3396, 0.5928, 0.0721], ["O", 0.4092, 0.2428, 0.9767], ["O", 0.5167, 0.0842, 0.1347], ["O", 0.9361, 0.0172, 0.8494], ["O", 0.2517, 0.3534, 0.4066], ["O", 0.6721, 0.6684, 0.9152], ["O", 0.0026, 0.4071, 0.4917], ["O", 0.9134, 0.6865, 0.2191], ["O", 0.8902, 0.7623, 0.4605], ["O", 0.2956, 0.666, 0.9386], ["O", 0.6192, 0.8476, 0.078], ["O", 0.7275, 0.3686, 0.3902], ["Ga", 0.6874, 0.4203, 0.2224], ["Ga", 0.8073, 0.0975, 0.5926], ["O", 0.3334, 0.8376, 0.7179], ["O", 0.1548, 0.0345, 0.6972], ["O", 0.725, 0.5702, 0.133], ["O", 0.4937, 0.7793, 0.8364], ["Ga", 0.2456, 0.1344, 0.6047], ["O", 0.901, 0.193, 0.1888], ["Ga", 0.6754, 0.346, 0.7378], ["Ga", 0.4624, 0.1538, 0.269], ["Nb", 0.4992, 0.8154, 0.6546], ["Ga", 0.3075, 0.8129, 0.8759], ["O", 0.3357, 0.0845, 0.339], ["O", 0.7315, 0.1202, 0.4586], ["O", 0.1577, 0.8699, 0.8733], ["O", 0.4813, 0.8199, 0.496], ["Ga", 0.6329, 0.6834, 0.072], ["O", 0.3402, 0.4102, 0.7471], ["O", 0.9112, 0.9714, 0.6082], ["Nb", 0.6187, 0.9514, 0.2256], ["Ga", 0.1817, 0.4001, 0.7152], ["O", 0.1467, 0.2739, 0.0492]]}, "run_times": ["r²SCAN and HSE06 on the channel in our DFT code, 2 runs (3 to 12 atoms): 8 to 30 s each on 16 vCPUs (AMD EPYC, Intel Xeon).", "melt, quench and vibrations of the glass with PET-MAD, 6 runs (112 atoms): 2,828 to 3,188 s each on 4 vCPUs (AMD EPYC).", "r²SCAN relaxation of the glass in our DFT code, 6 runs (112 atoms): 239 to 652 s each on 16 vCPUs (AMD EPYC).", "levels of the glass in our DFT code, once with HSE06 and twice with dielectric-dependent PBE0, 6 runs (112 atoms): 345 to 724 s each on 16 vCPUs (AMD EPYC, Intel Xeon).", "melt and quench of the film with PET-MAD, 16 runs (135 atoms): 1,476 to 3,249 s each on 4 vCPUs (AMD EPYC, Intel Xeon).", "relaxation of the sheet on the film with PET-MAD and D3, 16 runs (171 atoms): 397 to 659 s each on 4 vCPUs (AMD EPYC, Intel Xeon).", "r²SCAN+rVV10 relaxation of the stack in our DFT code, 16 runs (171 atoms): 58 to 159 s each on 16 vCPUs (AMD EPYC, Intel Xeon)."]}